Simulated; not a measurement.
{"series": "A molecule breaks one of a surface atom's bonds (the etchant: H₂O; the surface: amorphous SiO₂ with 4.1 OH per nm²; the site: 3; the bond: to *O (a back bond); the atom's end groups: (OH)₂; the atom's bonds to the solid: 2; the earlier steps: 1 × H₂O)", "what_changes": "the proton's relay", "about": "These values are gathered from the members' own records, and the series may have further members that aren't given here. A pair of members is compared in the methods that have both. The methods disagree on it if two put it in opposite orders, each by more than any stated margin, and it's otherwise too close to tell if one is within that margin. Signs are counted likewise. A percentage is null where the mean size is within the margin. Agreement between methods doesn't show that they're right.", "quantities": [{"quantity": "the barrier from the lowest earlier minimum on the surface to the saddle, in eV", "methods_and_checks": ["Plane-wave PAW DFT on slabs in VASP 6.6.1, with no zero-point terms. A learned potential proposed the structures, r²SCAN+rVV10 converged them, and any other method is a single point on those. Where 17 saddles from the same search were set against experiments, mostly for small molecules on silicon and metals, r²SCAN+rVV10's energy from the gas was off by 0.38 eV on average (70% of their mean size), and too low in 16. Against seven measured activation energies of eliminations from silanes, halodisilanes and germanes in the gas, r²SCAN+rVV10 with zero-point terms was off by 0.18 eV on average (8%), and missed our mark on the changes between like reactions (0.28 eV off, or about 100% of their mean size). On those molecules ωB97M-V (7%) and CCSD(T) (5%) met our marks. The highest step of one atom's removal didn't predict the measured activation energies of eight whole etches of Si and SiO₂, and missed our mark. Three of those, all by halogens or their atoms, had a stage for which no path to a stable product was found, and the other five were off by 0.8 eV on average (about 80%). These checks, and any counts of repeated searches, are from calculations in our DFT code, another code. The quickest 26 of 28 steps that were searched afresh in both codes had the same sort of outcome, though in one a search found only a part of the path. Their r²SCAN+rVV10 barriers and other energies differed by a mean 0.018 eV (under 2%), and by at most 0.05 eV but for two reaction energies (0.13 and 0.28 eV), whose searches probably found different products. The other 2 weren't compared. RPBE has no dispersion term, so can put a state that dispersion binds, as it does a large adsorbed molecule, far too high. The methods' agreement is therefore also counted without it. A value “on a cluster” is a hybrid's on the slab, corrected to the named method on a cluster that is cut from it, and so isn't independent of that hybrid's."], "members": [{"member": "H₂O", "note": "Its own record lists a doubt.", "r²SCAN+rVV10": 1.17, "CCSD(T) on a cluster": 1.41, "HSE06-D3(BJ)": 1.34, "rev-vdW-DF2": 1.15, "RPBE": 1.67, "ωB97M-V on a cluster": 1.31}, {"member": "a group of the surface", "note": "Its own record lists a doubt.", "r²SCAN+rVV10": 2.28, "CCSD(T) on a cluster": 2.47, "HSE06-D3(BJ)": 2.36, "rev-vdW-DF2": 2.15, "RPBE": 2.18, "ωB97M-V on a cluster": 2.36}, {"member": "none", "note": "Its own record lists a doubt.", "r²SCAN+rVV10": 1.77, "CCSD(T) on a cluster": 1.94, "HSE06-D3(BJ)": 1.82, "rev-vdW-DF2": 1.7, "RPBE": 1.72, "ωB97M-V on a cluster": 1.84}], "agreement": {"margin": 0.03, "all methods but CCSD(T) on a cluster and RPBE and ωB97M-V on a cluster": {"on_each_member's_sign": {"agree": 3, "disagree": 0}, "on_each_pair's_order": {"agree": 3, "disagree": 0}}, "all methods": {"on_each_member's_sign": {"agree": 3, "disagree": 0}, "on_each_pair's_order": {"agree": 3, "disagree": 0}}, "HSE06-D3(BJ) against r²SCAN+rVV10": {"on_each_member's_sign": {"agree": 3, "disagree": 0}, "on_each_pair's_order": {"agree": 3, "disagree": 0}, "mean_difference": 0.1, "mean_absolute_difference_as_percent_of_the_mean_size": 5.7, "mean_absolute_difference_in_changes_between_members_as_percent_of_their_mean_size": 10.8}, "rev-vdW-DF2 against r²SCAN+rVV10": {"on_each_member's_sign": {"agree": 3, "disagree": 0}, "on_each_pair's_order": {"agree": 3, "disagree": 0}, "mean_difference": -0.0733, "mean_absolute_difference_as_percent_of_the_mean_size": 4.2, "mean_absolute_difference_in_changes_between_members_as_percent_of_their_mean_size": 9.9}, "CCSD(T) on a cluster against r²SCAN+rVV10": {"on_each_member's_sign": {"agree": 3, "disagree": 0}, "on_each_pair's_order": {"agree": 3, "disagree": 0}, "mean_difference": 0.2, "mean_absolute_difference_as_percent_of_the_mean_size": 11.5, "mean_absolute_difference_in_changes_between_members_as_percent_of_their_mean_size": 6.3}, "RPBE against r²SCAN+rVV10": {"on_each_member's_sign": {"agree": 3, "disagree": 0}, "on_each_pair's_order": {"agree": 3, "disagree": 0}, "mean_difference": 0.117, "mean_absolute_difference_as_percent_of_the_mean_size": 12.5, "mean_absolute_difference_in_changes_between_members_as_percent_of_their_mean_size": 54.1}, "ωB97M-V on a cluster against r²SCAN+rVV10": {"on_each_member's_sign": {"agree": 3, "disagree": 0}, "on_each_pair's_order": {"agree": 3, "disagree": 0}, "mean_difference": 0.0967, "mean_absolute_difference_as_percent_of_the_mean_size": 5.6, "mean_absolute_difference_in_changes_between_members_as_percent_of_their_mean_size": 6.3}}}, {"quantity": "the largest rise on the whole way from the reactants to the products, any desorption included, in eV", "methods_and_checks": ["Plane-wave PAW DFT on slabs in VASP 6.6.1, with no zero-point terms. A learned potential proposed the structures, r²SCAN+rVV10 converged them, and any other method is a single point on those. Where 17 saddles from the same search were set against experiments, mostly for small molecules on silicon and metals, r²SCAN+rVV10's energy from the gas was off by 0.38 eV on average (70% of their mean size), and too low in 16. Against seven measured activation energies of eliminations from silanes, halodisilanes and germanes in the gas, r²SCAN+rVV10 with zero-point terms was off by 0.18 eV on average (8%), and missed our mark on the changes between like reactions (0.28 eV off, or about 100% of their mean size). On those molecules ωB97M-V (7%) and CCSD(T) (5%) met our marks. The highest step of one atom's removal didn't predict the measured activation energies of eight whole etches of Si and SiO₂, and missed our mark. Three of those, all by halogens or their atoms, had a stage for which no path to a stable product was found, and the other five were off by 0.8 eV on average (about 80%). These checks, and any counts of repeated searches, are from calculations in our DFT code, another code. The quickest 26 of 28 steps that were searched afresh in both codes had the same sort of outcome, though in one a search found only a part of the path. Their r²SCAN+rVV10 barriers and other energies differed by a mean 0.018 eV (under 2%), and by at most 0.05 eV but for two reaction energies (0.13 and 0.28 eV), whose searches probably found different products. The other 2 weren't compared. RPBE has no dispersion term, so can put a state that dispersion binds, as it does a large adsorbed molecule, far too high. The methods' agreement is therefore also counted without it. A value “on a cluster” is a hybrid's on the slab, corrected to the named method on a cluster that is cut from it, and so isn't independent of that hybrid's."], "members": [{"member": "H₂O", "note": "Its own record lists a doubt.", "r²SCAN+rVV10": 1.17, "CCSD(T) on a cluster": 1.41, "HSE06-D3(BJ)": 1.34, "rev-vdW-DF2": 1.15, "RPBE": 1.67, "ωB97M-V on a cluster": 1.31}, {"member": "a group of the surface", "note": "Its own record lists a doubt.", "r²SCAN+rVV10": 2.28, "CCSD(T) on a cluster": 2.47, "HSE06-D3(BJ)": 2.36, "rev-vdW-DF2": 2.15, "RPBE": 2.18, "ωB97M-V on a cluster": 2.36}, {"member": "none", "note": "Its own record lists a doubt.", "r²SCAN+rVV10": 1.77, "CCSD(T) on a cluster": 1.94, "HSE06-D3(BJ)": 1.82, "rev-vdW-DF2": 1.7, "RPBE": 1.72, "ωB97M-V on a cluster": 1.84}], "agreement": {"margin": 0.03, "all methods but CCSD(T) on a cluster and RPBE and ωB97M-V on a cluster": {"on_each_member's_sign": {"agree": 3, "disagree": 0}, "on_each_pair's_order": {"agree": 3, "disagree": 0}}, "all methods": {"on_each_member's_sign": {"agree": 3, "disagree": 0}, "on_each_pair's_order": {"agree": 3, "disagree": 0}}, "HSE06-D3(BJ) against r²SCAN+rVV10": {"on_each_member's_sign": {"agree": 3, "disagree": 0}, "on_each_pair's_order": {"agree": 3, "disagree": 0}, "mean_difference": 0.1, "mean_absolute_difference_as_percent_of_the_mean_size": 5.7, "mean_absolute_difference_in_changes_between_members_as_percent_of_their_mean_size": 10.8}, "rev-vdW-DF2 against r²SCAN+rVV10": {"on_each_member's_sign": {"agree": 3, "disagree": 0}, "on_each_pair's_order": {"agree": 3, "disagree": 0}, "mean_difference": -0.0733, "mean_absolute_difference_as_percent_of_the_mean_size": 4.2, "mean_absolute_difference_in_changes_between_members_as_percent_of_their_mean_size": 9.9}, "CCSD(T) on a cluster against r²SCAN+rVV10": {"on_each_member's_sign": {"agree": 3, "disagree": 0}, "on_each_pair's_order": {"agree": 3, "disagree": 0}, "mean_difference": 0.2, "mean_absolute_difference_as_percent_of_the_mean_size": 11.5, "mean_absolute_difference_in_changes_between_members_as_percent_of_their_mean_size": 6.3}, "RPBE against r²SCAN+rVV10": {"on_each_member's_sign": {"agree": 3, "disagree": 0}, "on_each_pair's_order": {"agree": 3, "disagree": 0}, "mean_difference": 0.117, "mean_absolute_difference_as_percent_of_the_mean_size": 12.5, "mean_absolute_difference_in_changes_between_members_as_percent_of_their_mean_size": 54.1}, "ωB97M-V on a cluster against r²SCAN+rVV10": {"on_each_member's_sign": {"agree": 3, "disagree": 0}, "on_each_pair's_order": {"agree": 3, "disagree": 0}, "mean_difference": 0.0967, "mean_absolute_difference_as_percent_of_the_mean_size": 5.6, "mean_absolute_difference_in_changes_between_members_as_percent_of_their_mean_size": 6.3}}}, {"quantity": "the saddle's energy from the gas, in eV", "methods_and_checks": ["Plane-wave PAW DFT on slabs in VASP 6.6.1, with no zero-point terms. A learned potential proposed the structures, r²SCAN+rVV10 converged them, and any other method is a single point on those. Where 17 saddles from the same search were set against experiments, mostly for small molecules on silicon and metals, r²SCAN+rVV10's energy from the gas was off by 0.38 eV on average (70% of their mean size), and too low in 16. Against seven measured activation energies of eliminations from silanes, halodisilanes and germanes in the gas, r²SCAN+rVV10 with zero-point terms was off by 0.18 eV on average (8%), and missed our mark on the changes between like reactions (0.28 eV off, or about 100% of their mean size). On those molecules ωB97M-V (7%) and CCSD(T) (5%) met our marks. The highest step of one atom's removal didn't predict the measured activation energies of eight whole etches of Si and SiO₂, and missed our mark. Three of those, all by halogens or their atoms, had a stage for which no path to a stable product was found, and the other five were off by 0.8 eV on average (about 80%). These checks, and any counts of repeated searches, are from calculations in our DFT code, another code. The quickest 26 of 28 steps that were searched afresh in both codes had the same sort of outcome, though in one a search found only a part of the path. Their r²SCAN+rVV10 barriers and other energies differed by a mean 0.018 eV (under 2%), and by at most 0.05 eV but for two reaction energies (0.13 and 0.28 eV), whose searches probably found different products. The other 2 weren't compared. RPBE has no dispersion term, so can put a state that dispersion binds, as it does a large adsorbed molecule, far too high. The methods' agreement is therefore also counted without it. A value “on a cluster” is a hybrid's on the slab, corrected to the named method on a cluster that is cut from it, and so isn't independent of that hybrid's."], "members": [{"member": "H₂O", "note": "Its own record lists a doubt.", "r²SCAN+rVV10": -0.25, "CCSD(T) on a cluster": 0.13, "HSE06-D3(BJ)": -0.01, "rev-vdW-DF2": -0.2, "RPBE": 0.78, "ωB97M-V on a cluster": 0.01}, {"member": "a group of the surface", "note": "Its own record lists a doubt.", "r²SCAN+rVV10": 1.49, "CCSD(T) on a cluster": 1.76, "HSE06-D3(BJ)": 1.63, "rev-vdW-DF2": 1.4, "RPBE": 1.82, "ωB97M-V on a cluster": 1.63}, {"member": "none", "note": "Its own record lists a doubt.", "r²SCAN+rVV10": 0.98, "CCSD(T) on a cluster": 1.23, "HSE06-D3(BJ)": 1.09, "rev-vdW-DF2": 0.96, "RPBE": 1.36, "ωB97M-V on a cluster": 1.12}], "agreement": {"margin": 0.03, "all methods but CCSD(T) on a cluster and RPBE and ωB97M-V on a cluster": {"on_each_member's_sign": {"agree": 2, "disagree": 0, "too_close_to_tell": 1}, "on_each_pair's_order": {"agree": 3, "disagree": 0}}, "all methods": {"on_each_member's_sign": {"agree": 2, "disagree": 1}, "on_each_pair's_order": {"agree": 3, "disagree": 0}}, "HSE06-D3(BJ) against r²SCAN+rVV10": {"on_each_member's_sign": {"agree": 2, "disagree": 0, "too_close_to_tell": 1}, "on_each_pair's_order": {"agree": 3, "disagree": 0}, "mean_difference": 0.163, "mean_absolute_difference_as_percent_of_the_mean_size": 18.0, "mean_absolute_difference_in_changes_between_members_as_percent_of_their_mean_size": 7.5}, "rev-vdW-DF2 against r²SCAN+rVV10": {"on_each_member's_sign": {"agree": 3, "disagree": 0}, "on_each_pair's_order": {"agree": 3, "disagree": 0}, "mean_difference": -0.02, "mean_absolute_difference_as_percent_of_the_mean_size": 5.9, "mean_absolute_difference_in_changes_between_members_as_percent_of_their_mean_size": 8.0}, "CCSD(T) on a cluster against r²SCAN+rVV10": {"on_each_member's_sign": {"agree": 2, "disagree": 1}, "on_each_pair's_order": {"agree": 3, "disagree": 0}, "mean_difference": 0.3, "mean_absolute_difference_as_percent_of_the_mean_size": 33.1, "mean_absolute_difference_in_changes_between_members_as_percent_of_their_mean_size": 7.5}, "RPBE against r²SCAN+rVV10": {"on_each_member's_sign": {"agree": 2, "disagree": 1}, "on_each_pair's_order": {"agree": 3, "disagree": 0}, "mean_difference": 0.58, "mean_absolute_difference_as_percent_of_the_mean_size": 64.0, "mean_absolute_difference_in_changes_between_members_as_percent_of_their_mean_size": 40.2}, "ωB97M-V on a cluster against r²SCAN+rVV10": {"on_each_member's_sign": {"agree": 2, "disagree": 0, "too_close_to_tell": 1}, "on_each_pair's_order": {"agree": 3, "disagree": 0}, "mean_difference": 0.18, "mean_absolute_difference_as_percent_of_the_mean_size": 19.9, "mean_absolute_difference_in_changes_between_members_as_percent_of_their_mean_size": 6.9}}}, {"quantity": "the adsorption energy, in eV", "methods_and_checks": ["Plane-wave PAW DFT on slabs in VASP 6.6.1, with no zero-point terms. A learned potential proposed the structures, r²SCAN+rVV10 converged them, and any other method is a single point on those. Where 17 saddles from the same search were set against experiments, mostly for small molecules on silicon and metals, r²SCAN+rVV10's energy from the gas was off by 0.38 eV on average (70% of their mean size), and too low in 16. Against seven measured activation energies of eliminations from silanes, halodisilanes and germanes in the gas, r²SCAN+rVV10 with zero-point terms was off by 0.18 eV on average (8%), and missed our mark on the changes between like reactions (0.28 eV off, or about 100% of their mean size). On those molecules ωB97M-V (7%) and CCSD(T) (5%) met our marks. The highest step of one atom's removal didn't predict the measured activation energies of eight whole etches of Si and SiO₂, and missed our mark. Three of those, all by halogens or their atoms, had a stage for which no path to a stable product was found, and the other five were off by 0.8 eV on average (about 80%). These checks, and any counts of repeated searches, are from calculations in our DFT code, another code. The quickest 26 of 28 steps that were searched afresh in both codes had the same sort of outcome, though in one a search found only a part of the path. Their r²SCAN+rVV10 barriers and other energies differed by a mean 0.018 eV (under 2%), and by at most 0.05 eV but for two reaction energies (0.13 and 0.28 eV), whose searches probably found different products. The other 2 weren't compared. RPBE has no dispersion term, so can put a state that dispersion binds, as it does a large adsorbed molecule, far too high. The methods' agreement is therefore also counted without it. A value “on a cluster” is a hybrid's on the slab, corrected to the named method on a cluster that is cut from it, and so isn't independent of that hybrid's."], "members": [{"member": "H₂O", "note": "Its own record lists a doubt.", "r²SCAN+rVV10": -1.42, "CCSD(T) on a cluster": -1.28, "HSE06-D3(BJ)": -1.35, "rev-vdW-DF2": -1.34, "RPBE": -0.89, "ωB97M-V on a cluster": -1.3}, {"member": "a group of the surface", "note": "Its own record lists a doubt.", "r²SCAN+rVV10": -0.8, "CCSD(T) on a cluster": -0.71, "HSE06-D3(BJ)": -0.73, "rev-vdW-DF2": -0.74, "RPBE": -0.36, "ωB97M-V on a cluster": -0.73}, {"member": "none", "note": "Its own record lists a doubt.", "r²SCAN+rVV10": -0.8, "CCSD(T) on a cluster": -0.72, "HSE06-D3(BJ)": -0.73, "rev-vdW-DF2": -0.74, "RPBE": -0.36, "ωB97M-V on a cluster": -0.72}], "agreement": {"margin": 0.03, "all methods but CCSD(T) on a cluster and RPBE and ωB97M-V on a cluster": {"on_each_member's_sign": {"agree": 3, "disagree": 0}, "on_each_pair's_order": {"agree": 2, "disagree": 0, "too_close_to_tell": 1}}, "all methods": {"on_each_member's_sign": {"agree": 3, "disagree": 0}, "on_each_pair's_order": {"agree": 2, "disagree": 0, "too_close_to_tell": 1}}, "HSE06-D3(BJ) against r²SCAN+rVV10": {"on_each_member's_sign": {"agree": 3, "disagree": 0}, "on_each_pair's_order": {"agree": 2, "disagree": 0, "too_close_to_tell": 1}, "mean_difference": 0.07, "mean_absolute_difference_as_percent_of_the_mean_size": 7.0, "mean_absolute_difference_in_changes_between_members_as_percent_of_their_mean_size": 0.0}, "rev-vdW-DF2 against r²SCAN+rVV10": {"on_each_member's_sign": {"agree": 3, "disagree": 0}, "on_each_pair's_order": {"agree": 2, "disagree": 0, "too_close_to_tell": 1}, "mean_difference": 0.0667, "mean_absolute_difference_as_percent_of_the_mean_size": 6.6, "mean_absolute_difference_in_changes_between_members_as_percent_of_their_mean_size": 3.2}, "CCSD(T) on a cluster against r²SCAN+rVV10": {"on_each_member's_sign": {"agree": 3, "disagree": 0}, "on_each_pair's_order": {"agree": 2, "disagree": 0, "too_close_to_tell": 1}, "mean_difference": 0.103, "mean_absolute_difference_as_percent_of_the_mean_size": 10.3, "mean_absolute_difference_in_changes_between_members_as_percent_of_their_mean_size": 9.7}, "RPBE against r²SCAN+rVV10": {"on_each_member's_sign": {"agree": 3, "disagree": 0}, "on_each_pair's_order": {"agree": 2, "disagree": 0, "too_close_to_tell": 1}, "mean_difference": 0.47, "mean_absolute_difference_as_percent_of_the_mean_size": 46.7, "mean_absolute_difference_in_changes_between_members_as_percent_of_their_mean_size": 14.5}, "ωB97M-V on a cluster against r²SCAN+rVV10": {"on_each_member's_sign": {"agree": 3, "disagree": 0}, "on_each_pair's_order": {"agree": 2, "disagree": 0, "too_close_to_tell": 1}, "mean_difference": 0.09, "mean_absolute_difference_as_percent_of_the_mean_size": 8.9, "mean_absolute_difference_in_changes_between_members_as_percent_of_their_mean_size": 8.1}}}, {"quantity": "the reaction energy, in eV", "methods_and_checks": ["Plane-wave PAW DFT on slabs in VASP 6.6.1, with no zero-point terms. A learned potential proposed the structures, r²SCAN+rVV10 converged them, and any other method is a single point on those. Where 17 saddles from the same search were set against experiments, mostly for small molecules on silicon and metals, r²SCAN+rVV10's energy from the gas was off by 0.38 eV on average (70% of their mean size), and too low in 16. Against seven measured activation energies of eliminations from silanes, halodisilanes and germanes in the gas, r²SCAN+rVV10 with zero-point terms was off by 0.18 eV on average (8%), and missed our mark on the changes between like reactions (0.28 eV off, or about 100% of their mean size). On those molecules ωB97M-V (7%) and CCSD(T) (5%) met our marks. The highest step of one atom's removal didn't predict the measured activation energies of eight whole etches of Si and SiO₂, and missed our mark. Three of those, all by halogens or their atoms, had a stage for which no path to a stable product was found, and the other five were off by 0.8 eV on average (about 80%). These checks, and any counts of repeated searches, are from calculations in our DFT code, another code. The quickest 26 of 28 steps that were searched afresh in both codes had the same sort of outcome, though in one a search found only a part of the path. Their r²SCAN+rVV10 barriers and other energies differed by a mean 0.018 eV (under 2%), and by at most 0.05 eV but for two reaction energies (0.13 and 0.28 eV), whose searches probably found different products. The other 2 weren't compared. RPBE has no dispersion term, so can put a state that dispersion binds, as it does a large adsorbed molecule, far too high. The methods' agreement is therefore also counted without it. A value “on a cluster” is a hybrid's on the slab, corrected to the named method on a cluster that is cut from it, and so isn't independent of that hybrid's. A relay comes back unchanged, so it can't change this energy. Any differences here only show which forms of the surface and the product each case's search found."], "members": [{"member": "H₂O", "note": "Its own record lists a doubt. It's to the lowest product found. The path's own is -0.44 eV in r²SCAN+rVV10.", "r²SCAN+rVV10": -0.64, "HSE06-D3(BJ)": -0.56, "rev-vdW-DF2": -0.53, "RPBE": -0.26}, {"member": "a group of the surface", "note": "Its own record lists a doubt. It's to the lowest product found, which is at another bond or site than the path. The path's own is -0.26 eV in r²SCAN+rVV10. ", "r²SCAN+rVV10": -0.63, "HSE06-D3(BJ)": -0.56, "rev-vdW-DF2": -0.52, "RPBE": -0.26}, {"member": "none", "note": "Its own record lists a doubt. It's to the lowest product found. The path's own is -0.46 eV in r²SCAN+rVV10.", "r²SCAN+rVV10": -0.64, "HSE06-D3(BJ)": -0.58, "rev-vdW-DF2": -0.53, "RPBE": -0.26}], "agreement": {"margin": 0.03, "all methods but RPBE": {"on_each_member's_sign": {"agree": 3, "disagree": 0}, "on_each_pair's_order": {"agree": 0, "disagree": 0, "too_close_to_tell": 3}}, "all methods": {"on_each_member's_sign": {"agree": 3, "disagree": 0}, "on_each_pair's_order": {"agree": 0, "disagree": 0, "too_close_to_tell": 3}}, "HSE06-D3(BJ) against r²SCAN+rVV10": {"on_each_member's_sign": {"agree": 3, "disagree": 0}, "on_each_pair's_order": {"agree": 0, "disagree": 0, "too_close_to_tell": 3}, "mean_difference": 0.07, "mean_absolute_difference_as_percent_of_the_mean_size": 11.0, "mean_absolute_difference_in_changes_between_members_as_percent_of_their_mean_size": null}, "rev-vdW-DF2 against r²SCAN+rVV10": {"on_each_member's_sign": {"agree": 3, "disagree": 0}, "on_each_pair's_order": {"agree": 0, "disagree": 0, "too_close_to_tell": 3}, "mean_difference": 0.11, "mean_absolute_difference_as_percent_of_the_mean_size": 17.3, "mean_absolute_difference_in_changes_between_members_as_percent_of_their_mean_size": null}, "RPBE against r²SCAN+rVV10": {"on_each_member's_sign": {"agree": 3, "disagree": 0}, "on_each_pair's_order": {"agree": 0, "disagree": 0, "too_close_to_tell": 3}, "mean_difference": 0.377, "mean_absolute_difference_as_percent_of_the_mean_size": 59.2, "mean_absolute_difference_in_changes_between_members_as_percent_of_their_mean_size": null}}}]}